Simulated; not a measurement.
{"formula": "PrOs2Si2", "space_group": "I4/mmm", "property": "orbital make-up of the electronic states", "method": {"name": "r²SCAN, with Löwdin's projections of the states", "program": "our DFT code", "known_error": "In our tests on 61 crystals, our DFT code and VASP agreed within 0.05 eV on a centre and 1 point on a share nine times in ten, but another choice of orbitals often changes a share by 10 to 60% of itself, and typically moves a centre by 0.1 eV, or by 0.3 for an early metal's d and 0.7 for a metal's p."}, "notes": ["Our DFT code projects the states on free atoms' orbitals, made orthogonal by Löwdin's method, and our own script averages over energy, so counts and shares are approximate.", "A shell's centre is the mean energy of the middle 80% of its filled states, over all its element's atoms, and its marks are the means around their 10% and 90% points. Its count includes its share of the bonds, so a formally empty shell has one too.", "Energies are from the Fermi level, and states are counted down to −12 eV, or −17 for Pr 5d and Si 3p. A shell may have gaps between its marks, so its centre is a mean and needn't be a level. Weight in a distant band can pull a mark far out, and the centre too.", "Densities of states are of both spins, and are converged to about 5%, except beside narrow peaks and in dips. Those at the Fermi level are averaged over about 0.1 eV, so beside a steep edge they take in its tail.", "The rest of the states lies in shells that aren't named, such as most elements' outer s, or in no orbital, as between the atoms. Most metals' empty p shells aren't projected on, so their neighbours' counts and shares take in part of that weight.", "The d shell of Pr is wide enough to take in part of the neighbours' states, so its weight in the filled states and at the Fermi level can be too high.", "These states are calculated without spin–orbit coupling, which would split Os 5d.", "The remaining notes are on the crystal's structure and ground state.", "Pr is calculated as trivalent, with its 4f electrons held in the core, so their moment and levels are left out. Its PAW file is pslibrary's, regenerated with an added f projector that was set by agreement with VASP.", "The ground state's values with spin–orbit coupling are our DFT code's without it, plus the changes that VASP finds in r²SCAN, since our DFT code can't add it with our PAW files that hold 4f electrons in the core."], "structure": {"cell": {"a": 4.208, "c": 9.938}, "sites": [["Pr", "2a", 0, 0, 0], ["Os", "4d", 0, 0.5, 0.25], ["Si", "4e", 0, 0, 0.3645]], "relaxed_in": "r²SCAN", "starting_structure": "a measured one from the Crystallography Open Database"}, "values": {"filled_shells": {"Pr 5d": {"electrons_per_atom": 2.2, "centre_eV": -2.83, "lower_mark_eV": -7.6, "upper_mark_eV": -0.4}, "Os 5d": {"electrons_per_atom": 7.2, "centre_eV": -2.63, "lower_mark_eV": -5.5, "upper_mark_eV": -0.7}, "Si 3p": {"electrons_per_atom": 2.8, "centre_eV": -3.78, "lower_mark_eV": -6.3, "upper_mark_eV": -1.4}}, "states_at_the_fermi_level_per_eV_per_atom": 0.46, "mean_states_per_eV_per_atom_in_ranges_from_the_fermi_level": {"−1.5 to 0 eV": 0.75, "−0.3 to 0 eV": 0.53, "0 to 0.3 eV": 0.45, "0 to 1.5 eV": 0.33}, "shares_at_the_fermi_level_percent": {"Os 5d": 53, "Pr 5d": 22, "Si 3p": 13, "the rest": 11}, "states_at_the_fermi_level_per_eV_per_atom_of_its_element": {"Pr 5d": 0.5, "Os 5d": 0.62, "Si 3p": 0.15}}, "ground_state": {"method": "r²SCAN", "program": "our DFT code", "energy_above_hull_meV_per_atom": 0, "magnetic_order_without_4f_moments": "none"}, "notes_on_the_results": {"notes": ["Within 1.5 eV of the Fermi level the density of states, per eV and atom and averaged over about 0.1 eV, is highest (0.95) at the lower end of that range. Within 1.5 eV of the Fermi level it is lowest (0.26) at +0.95 eV."]}, "run_times": {"this_property": ["Our DFT code, r²SCAN single point with density of states (5 atoms, 9×9×9 k-mesh, 17×17×17 k-mesh for the density of states): 23 s on 4 vCPUs (AMD EPYC)."]}}